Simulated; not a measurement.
{"formula": "V4Si2N", "space_group": "Pbam", "property": "orbital make-up of the electronic states", "method": {"name": "r²SCAN, with Löwdin's projections of the states", "program": "our DFT code", "known_error": "In our tests on 61 crystals, our DFT code and VASP agreed within 0.05 eV on a centre and 1 point on a share nine times in ten, but another choice of orbitals often changes a share by 10 to 60% of itself, and typically moves a centre by 0.1 eV, or by 0.3 for an early metal's d and 0.7 for a metal's p."}, "notes": ["Our DFT code projects the states on free atoms' orbitals, made orthogonal by Löwdin's method, and our own script averages over energy, so counts and shares are approximate.", "A shell's centre is the mean energy of the middle 80% of its filled states, over all its element's atoms, and its marks are the means around their 10% and 90% points. Its count includes its share of the bonds, so a formally empty shell has one too.", "What a shell has below the lowest energy that is counted, as in the 2s bands of N, O and F, is left out, so its count can be short.", "Energies are from the Fermi level, and states are counted down to −12 eV. A shell may have gaps between its marks, so its centre is a mean and needn't be a level. Weight in a distant band can pull a mark far out, and the centre too.", "Densities of states are of both spins, and are converged to about 5%, except beside narrow peaks and in dips. Those at the Fermi level are averaged over about 0.1 eV, so beside a steep edge they take in its tail.", "The rest of the states lies in shells that aren't named, such as most elements' outer s, or in no orbital, as between the atoms. Most metals' empty p shells aren't projected on, so their neighbours' counts and shares take in part of that weight."], "caution": "The crystal's structure or ground state is in some doubt; see the notes after the results.", "values": {"filled_shells": {"V 3d": {"electrons_per_atom": 3.9, "centre_eV": -2.18, "lower_mark_eV": -6.0, "upper_mark_eV": -0.4}, "Si 3p": {"electrons_per_atom": 2.9, "centre_eV": -3.85, "lower_mark_eV": -7.3, "upper_mark_eV": -1.8}, "N 2p": {"electrons_per_atom": 4.1, "centre_eV": -6.29, "lower_mark_eV": -7.1, "upper_mark_eV": -4.6}}, "states_at_the_fermi_level_per_eV_per_atom": 0.59, "mean_states_per_eV_per_atom_in_ranges_from_the_fermi_level": {"−1.5 to 0 eV": 0.69, "−0.3 to 0 eV": 0.61, "0 to 0.3 eV": 0.6, "0 to 1.5 eV": 0.82}, "shares_at_the_fermi_level_percent": {"V 3d": 89, "Si 3p": 6, "N 2p": 1, "the rest": 5}, "states_at_the_fermi_level_per_eV_per_atom_of_its_element": {"V 3d": 0.91, "Si 3p": 0.11, "N 2p": 0.046}}, "structure": {"cell": {"a": 6.455, "b": 8.923, "c": 2.914}, "sites": [["V", "4g", 0.1808, 0.0775, 0], ["V", "4h", 0.1417, 0.8027, 0.5], ["Si", "4g", 0.0614, 0.3665, 0], ["N", "2b", 0, 0, 0.5]], "relaxed_in": "r²SCAN", "starting_structure": "a calculated one from the Alexandria database"}, "ground_state": {"method": "r²SCAN", "program": "our DFT code", "energy_above_hull_meV_per_atom": 74, "magnetic_order": "ferromagnetic", "kind_of_order_is_decided_in_this_method": false}, "notes_on_the_results": {"notes": ["Within 1.5 eV of the Fermi level the density of states, per eV and atom and averaged over about 0.1 eV, is highest (1.22) at +1.35 eV. Within 1.5 eV of the Fermi level it is lowest (0.48) at −0.55 eV.", "The remaining notes are on the crystal's structure and ground state.", "The magnetic order is undecided, since the lowest states are too close to rank with confidence. DFT often gives a metal weak moments that the real one lacks, so this one's may not be real."]}, "run_times": {"this_property": ["Our DFT code, r²SCAN single point with density of states (14 atoms, 288 k-points, 1,760-point k-mesh for the density of states, spin-polarised): 1.8 min on 16 vCPUs (AMD EPYC)."]}}